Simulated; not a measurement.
{"formula": "GdBi2O4Cl", "space_group": "P4/mmm", "property": "band gap", "method": {"name": "HSE06, without phonons or spin–orbit coupling, but for the values that name the coupling", "program": "dft", "known_error": "In our tests on 150 semiconductors to which it gave 1 to 4 eV, HSE06 missed the measured gap by 0.3 eV on average, and was up to about 1 eV too narrow in ionic ones."}, "notes": ["Whether the gap is direct is judged in the zone of the magnetic cell, which is twice as large as the crystal's primitive cell and folds its bands.", "That is with the moments along c, and is only an estimate, since a magnet's band edges may be other states in the two methods.", "The remaining notes are on the crystal's structure and ground state.", "r²SCAN can choose the wrong magnetic order, or give one to a crystal that really has none."], "structure": {"cell": {"a": 3.885, "c": 9.02}, "sites": [["Gd", "1a", 0, 0, 0], ["Bi", "2h", 0.5, 0.5, 0.2787], ["O", "4i", 0, 0.5, 0.157], ["Cl", "1b", 0, 0, 0.5]], "relaxed_in": "r²SCAN", "starting_structure": "a measured one from the Crystallography Open Database"}, "values": {"band_gap_eV": 2.35, "gap_type": "indirect", "least_direct_gap_eV": 2.75, "band_gap_with_spin_orbit_eV": 2.2}, "measured": ["Measured: band gap 2.34 eV (powder, diffuse reflectance)."], "ground_state": {"method": "r²SCAN", "program": "dft", "energy_above_hull_meV_per_atom": 0, "band_gap_eV": 1.79, "band_gap_with_spin_orbit_eV": 1.63, "magnetic_order": "antiferromagnetic"}, "notes_on_the_results": {"notes": ["The gap with spin–orbit coupling is HSE06's, less the 0.15 eV that the coupling takes from the gap in r²SCAN on this structure."]}, "run_times": {"this_property": ["HSE06 single point with band energies (16 atoms, 32 k-points, bands at 3 k-points, spin-polarised): 39 s on 16 vCPUs (AMD EPYC)."]}}